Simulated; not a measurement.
{"formula": "ZnBeTe2", "space_group": "P3m1", "property": "spin–orbit splittings at the band edges", "method": {"name": "r²SCAN with spin–orbit coupling", "program": "dft", "known_error": "In our tests on 11 semiconductors with no atom heavier than tellurium, r²SCAN's split-off energies were typically 5% under the measured ones (in Carrier and Wei, arXiv:cond-mat/0403409), while its gaps are usually too narrow, and its spin splittings have had only one test against measurement (Sakano et al., arXiv:1205.3005)."}, "notes": ["The bands, and so the gap, were made self-consistent with spin–orbit coupling, with no atom moved.", "Coordinates of k are in the reciprocal axes of the conventional cell.", "The remaining notes are on the crystal's structure and ground state.", "The gap in r²SCAN+rVV10 is typically 20 to 30% too narrow, by our tests.", "With spin–orbit coupling a gap in r²SCAN+rVV10 is usually too narrow, so it needn't be nearer the real one than the gap without."], "caution": "Some of these results are doubtful; see the notes after them.", "values": {"r²SCAN_gap_without_the_coupling_eV": 2.12, "r²SCAN_gap_with_the_coupling_eV": 1.83, "valence_top_at": "Γ", "conduction_bottom_at": "near k = (0.44, 0, 0.38)", "valence_spin_splitting_meV": 0, "valence_spin_splitting_coefficient_α_eV_Å": "under 0.05", "conduction_spin_splitting_meV": 5}, "structure": {"cell": {"a": 4.13, "c": 6.838}, "sites": [["Zn", "1a", 0, 0, 0], ["Be", "1b", "1/3", "2/3", 0.495], ["Te", "1a", 0, 0, 0.3829], ["Te", "1b", "1/3", "2/3", 0.8527]], "relaxed_in": "r²SCAN+rVV10", "starting_structure": "a calculated one from the Alexandria database"}, "ground_state": {"method": "r²SCAN+rVV10", "program": "dft", "energy_above_hull_meV_per_atom": 34, "magnetic_order": "none"}, "notes_on_the_results": {"notes": ["Without the coupling, the valence edge at Γ has three levels within 378 meV. With it, the second pair of levels there lies 241 meV lower than the first, and the third 1.05 eV lower. The closest fit to one threefold level has a split-off energy of 866 meV. That doesn't count as a value, since levels so far apart may be unrelated, and fit by chance.", "Without the coupling, the conduction edge isn't a threefold level that lies clear of the other bands, so it gets no split-off energy.", "Spins at the valence edge: the band's two branches lie within 1 meV of each other. Near Γ they have no splitting that is linear in k, or one with a coefficient under 0.05 eV Å. The fit gives about 0.011, which is too small to be resolved here.", "Spins at the conduction edge: the band's two branches lie 5.0 meV apart. The edge lies 0.151 Å⁻¹ from L, where time reversal makes them meet, and 57 meV lower than the band there. That is more than the splitting, so the edge has been moved by something else, and no linear coefficient describes it. Close to L the band's branches part by 2αk, with α of 0.19 eV Å along [0 1 0], 0.12 roughly along [3 1 −1], and next to nothing at right angles to both, which doesn't count as the edge's."]}, "run_times": {"this_property": ["r²SCAN single point, 2 runs (4 atoms): 4 s (144 k-points) and 6 s (450 k-points) on 4 vCPUs (AMD EPYC).", "r²SCAN single point with band energies, 3 runs (4 atoms, 144 k-points): from 5 s (bands at 19 k-points) to 9 s (bands at 83 k-points) on 4 vCPUs (AMD EPYC), summing to 19 s.", "r²SCAN+SOC single point with band energies (4 atoms, 144 k-points, with a search for the band edges over many further k-points): 9 s on 16 vCPUs (AMD EPYC).", "Together these used 4.3 vCPU-minutes."]}}